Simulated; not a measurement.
{"formula": "RhSbS3", "space_group": "Pnma", "property": "point defect", "of": {"defect": "Sb vacancy"}, "method": {"name": "r²SCAN supercell at one k-point, searched from several starting structures in PBEsol, corrected for its size, and set against HSE06's band edges", "program": "VASP 6.6.1, with our DFT code for the band edges and the permittivity, and pydefect 0.10.1 for the correction"}, "notes": ["Charges from +1 to −3 were calculated, in a supercell of 60 atoms whose images lie 9.5 Å apart. There, at one mean-value k-point, away from Γ, VASP relaxed 29 defect structures with PBEsol, and then, with r²SCAN, the best at each charge that the defect held. A relaxation stops, often at its first step in the second functional, once it is predicted to gain under 4 meV more in the first or 8 meV in the second, and that gain is counted. One that runs out of steps may have up to 50 meV left. The size correction (after Kumagai and Oba) uses a static permittivity of 17 to 46 by axis.", "At a charge of −1 or above, the vacancy's holes can bond the anions around it in many ways. So further starting structures brought those anions together, or moved one towards the empty site. The most promising new structures, if any, were also relaxed in r²SCAN, and count where it finds them clearly lower. A still lower one isn't ruled out."], "caution": "Some of these results are doubtful; see the notes after them.", "structure": {"cell": {"a": 8.754, "b": 3.666, "c": 12.498}, "sites": [["Rh", "4c", 0.1637, 0.25, 0.048], ["Sb", "4c", 0.0108, 0.25, 0.6697], ["S", "4c", 0.1745, 0.25, 0.4948], ["S", "4c", 0.2989, 0.25, 0.2109], ["S", "4c", 0.4952, 0.25, 0.6014]], "relaxed_in": "r²SCAN", "starting_structure": "a calculated one from the Alexandria database"}, "values": {"host_band_gap_eV": 1.24, "stable_charges": [1, -1, -2, -3], "further_charges_may_be_stable": true, "transition_levels": [{"charges": "+1/-1", "above_valence_band_eV": 0.08, "below_conduction_band_eV": 1.16}, {"charges": "-1/-2", "above_valence_band_eV": 0.36, "below_conduction_band_eV": 0.89}, {"charges": "-2/-3", "above_valence_band_eV": 0.68, "below_conduction_band_eV": 0.56}], "formation_energy_with_fermi_level_at_valence_band_top_eV": {"+1": 1.74, "-1": 1.9, "-2": 2.26, "-3": 2.94}, "formation_energy_with_fermi_level_in_mid_gap_eV": 1.01, "growth_for_these_energies": {"favours_the_defect": "most", "chemical_potentials_from_elements_at_0_K_eV": {"Sb": -0.55}, "in_equilibrium_with": ["the phases into which the crystal would decompose, in its place", "solid RhSbS₄ from Alexandria", "solid RhSbS from the Materials Project", "solid RhS₂ (structure by analogy)"]}, "opposite_growth": {"chemical_potentials_from_elements_at_0_K_eV": {"Sb": -0.42}, "in_equilibrium_with": ["the phases into which the crystal would decompose, in its place", "solid RhSbS₄ from Alexandria", "solid RhSbS from the Materials Project", "solid Sb₂S₃ from the Materials Project"], "adds_to_formation_energy_eV": 0.13}, "unpaired_electrons": {"+1": 0, "-1": 0, "-2": 1, "-3": 0}}, "ground_state": {"method": "r²SCAN", "program": "our DFT code", "energy_above_hull_meV_per_atom": 12, "magnetic_order": "none"}, "notes_on_the_results": {"notes": ["Aligned by the mean electrostatic potential, HSE06's valence-band top lies 0.34 eV below r²SCAN's, and its conduction-band bottom 0.14 eV above r²SCAN's, whose gap is 0.76 eV with the supercell's settings. These values leave out spin–orbit coupling, which hardly changes the ground state's gap. Unless it is said below, a deep level stays put while those edges move, so its depth changes by that edge's shift.", "The level (+1/−1) is where those two charges cross, but the charge 0 may be stable between them, since its hole might trap itself in so polar a crystal, and no distortion that would trap it was calculated. The charge of +1 may not be stable at all, since the state at a charge of 0 may lie lower.", "At a charge of −3, its 4 nearest S (at first 2.53 to 2.86 Å away) move about 0.05 Å outwards. At a charge of −2, with one unpaired electron and 76% of the atoms' spin on one S and two Rh, its 4 nearest S (at first 2.53 to 2.86 Å away) move by up to 0.2 Å outwards. At a charge of −1, one S atom nearby moves 1.0 Å towards the site, and then has 1 S at 2.12 Å and 1 Rh at 2.40 Å. At a charge of +1, one S atom nearby moves 2.0 Å, into the empty site, and then has 2 S at 2.09 to 2.16 Å.", "These energies put the crystal 12 meV per atom above its competing phases of other formulas, which is within the functional's error, so it is taken as level with them, which narrows the chemical potentials' range or fixes them.", "The following capture's numbers are only for information, and aren't settled, since its level may in truth be shallow. At a charge of −3 the defect can capture a hole from the valence-band top, which frees 0.68 eV. The atoms then move, by 3.2 amu^½ Å in mass-weighted distance, and give 0.20 eV to phonons, so the emission peaks at 0.48 eV. Of that relaxation, 0.02 eV is the correction for the cell's size, mostly for the ions' polarisation beyond it. The motion and its forces are only those within the cell. By the forces that set off that motion, the phonons' mean energy is 14 meV, and so the Huang–Rhys factor is 14. That makes the band 0.13 eV wide at half its height in the cold, and 0.24 eV at 300 K. The two states' parabolas cross 0.29 eV up, which is the classical barrier to capture without light. Any error in HSE06's gap passes into these energies.", "These further numbers aren't settled. By r²SCAN's own states, at +1, 0, −1, −2 and −3, (0/−1) lies 0.66 eV inside the valence band. A carrier in a wide orbital is counted from its band edge there, and moves with it from r²SCAN to HSE06. The energy of so spread a hole depends on the cell. At its one k-point, the perfect crystal's highest filled level lies 0.29 eV below the valence-band top.", "With the Fermi level less than 0.26 eV below the conduction-band bottom its energy is below zero, so it would form until it had pushed the Fermi level back.", "The level (+1/−1) lies inside r²SCAN's own valence band, and would leave the gap if it moved with that edge to HSE06's. The depth of the level (−2/−3) is nearly all the valence-band top's move to HSE06's and the size correction, so it may in truth be shallow. The level (+1/−1) lies so near the valence-band top that the charge +1 may not be stable. Only the nearest neighbours are listed, so longer bonds may be left out.", "The remaining notes are on the crystal's structure and ground state.", "Without spin–orbit coupling, a narrow gap in r²SCAN of a compound of Sb, Te, Hg or Tl can be too wide as well as too narrow."], "on_the_method": {"known_error": "This sort of defect wasn't checked systematically, but donors' levels deeper than 0.1 eV were 0.4 eV from measured ones on average, and anion vacancies' 0.6 eV; formation energies were 0.5 eV off for Schottky and Frenkel pairs, nearly all in halides, and a like calculation of neutral oxygen vacancies was 0.8 eV off."}}, "run_times": {"this_property": ["Our DFT code, r²SCAN single point (20 atoms, 30 k-points): 11 s on 4 vCPUs (Intel Xeon).", "Our DFT code, HSE06 single point with band energies (20 atoms, 48 k-points, bands at 6 k-points): 90 s on 32 vCPUs (AMD EPYC).", "Our DFT code, HSE06 single point (20 atoms, 48 k-points): 70 s on 32 vCPUs (AMD EPYC).", "Our DFT code, r²SCAN single point with band energies (20 atoms, 48 k-points, bands at 4 k-points): 37 s on 4 vCPUs (Intel Xeon).", "Our DFT code, r²SCAN DFPT Γ-point phonons, permittivity and Born charges with their ground state (20 atoms, 60 k-points, further k-points of its own for the field's response): 1.9 min on 16 vCPUs (AMD EPYC).", "pydefect, finite-size charge corrections, 42 runs: 2 to 5 s each on 4 vCPUs, summing to 1.8 min.", "Its runs, timed or not, include those on the perfect crystal, and any on an element, but not those behind its hull of competing phases."]}}